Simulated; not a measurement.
{"formula": "In4AsP3", "space_group": "Amm2", "property": "Seebeck coefficient against doping and temperature", "of": {"carriers": "electrons"}, "method": {"name": "Boltzmann equation at a constant relaxation time, on r²SCAN's bands with spin–orbit coupling and without rVV10", "program": "The DFT code and BoltzTraP2 26.3.1", "known_error": "In our tests on 18 doped crystals with gaps under 1 eV in r²SCAN, it missed 76 measured coefficients by 24 μV/K in the median, and nine in ten by under 100."}, "notes": ["BoltzTraP2 interpolated the bands from 271 k-points that symmetry leaves distinct, and misses further points near the edges by about 1 meV.", "Each mass is that of one parabolic band with as many electrons and the same conductivity or Seebeck coefficient. Those are of the electrons alone, and count the undoped crystal's own among them.", "The values without an axis are for grains of all orientations side by side.", "While one sign of carrier conducts, the coefficient depends on how the relaxation time changes with energy, and not on its length. The second set of values has scattering in proportion to the density of states, which in doped crystals missed measurements by more, nearly always falling short, and sometimes had the wrong sign.", "Doping only moves the Fermi level in the static crystal's bands, which is crude at 10²¹ per cm³. Phonon drag and polarons are left out, and whether the crystal can be so doped or so heated isn't calculated."], "caution": "Some of these results are doubtful; see the notes after them.", "values": {"net_doping_per_cm3": [1e+18, 1e+19, 1e+20, 1e+21], "seebeck_coefficient_microvolt_per_K": {"300 K": [-157, -49, null, null], "600 K": [-244, -96, null, null], "900 K": [-299, -139, null, null]}, "seebeck_coefficient_with_scattering_by_density_of_states_microvolt_per_K": {"300 K": [-106, -15, null, null], "600 K": [-180, -40, null, null], "900 K": [-230, -68, null, null]}, "seebeck_coefficient_by_axis_microvolt_per_K": {"a": {"300 K": [-156, -49, null, null], "600 K": [-244, -96, null, null], "900 K": [-299, -139, null, null]}, "b": {"300 K": [-157, -49, null, null], "600 K": [-244, -96, null, null], "900 K": [-300, -138, null, null]}, "c": {"300 K": [-157, -49, null, null], "600 K": [-244, -96, null, null], "900 K": [-300, -139, null, null]}}, "conductivity_over_relaxation_time_1e18_per_ohm_m_s": {"300 K": [0.38, 2.8, null, null], "600 K": [0.34, 2.7, null, null], "900 K": [0.3, 2.5, null, null]}, "conductivity_over_relaxation_time_by_axis_1e18_per_ohm_m_s": {"a": {"300 K": [0.38, 2.9, null, null], "600 K": [0.34, 2.7, null, null], "900 K": [0.3, 2.5, null, null]}, "b": {"300 K": [0.38, 2.8, null, null], "600 K": [0.33, 2.7, null, null], "900 K": [0.3, 2.5, null, null]}, "c": {"300 K": [0.38, 2.8, null, null], "600 K": [0.33, 2.7, null, null], "900 K": [0.3, 2.5, null, null]}}, "undoped_seebeck_coefficient_microvolt_per_K": {"600 K": -465, "900 K": -290}, "undoped_seebeck_coefficient_with_scattering_by_density_of_states_microvolt_per_K": {"600 K": -611, "900 K": -394}, "undoped_seebeck_coefficient_by_axis_microvolt_per_K": {"a": {"600 K": -428, "900 K": -270}, "b": {"600 K": -499, "900 K": -308}, "c": {"600 K": -471, "900 K": -293}}, "undoped_conductivity_over_relaxation_time_1e18_per_ohm_m_s": {"600 K": 0.0022, "900 K": 0.048}, "undoped_conductivity_over_relaxation_time_by_axis_1e18_per_ohm_m_s": {"a": {"600 K": 0.0023, "900 K": 0.05}, "b": {"600 K": 0.0022, "900 K": 0.047}, "c": {"600 K": 0.0022, "900 K": 0.048}}, "undoped_carriers_of_each_sign_per_cm3": {"600 K": 5600000000000000.0, "900 K": 1.4e+17}, "fermi_level_above_the_conduction_band_bottom_eV": {"300 K": [0.04, 0.21, null, null], "600 K": [0.0, 0.2, null, null], "900 K": [-0.07, 0.17, null, null]}, "conductivity_mass_in_electron_masses": {"300 K": [0.074, 0.099, null, null], "600 K": [0.084, 0.1, null, null], "900 K": [0.096, 0.11, null, null]}, "seebeck_mass_in_electron_masses": {"300 K": [0.065, 0.077, null, null], "600 K": [0.07, 0.08, null, null], "900 K": [0.076, 0.085, null, null]}, "highest_power_factor_over_relaxation_time_1e10_W_per_m_K2_s": {"300 K": 0.95, "600 K": 2.6, "900 K": 5.0}, "doping_at_that_power_factor_per_cm3": {"300 K": 1e+18, "600 K": 5e+18, "900 K": 6e+19}, "seebeck_coefficient_at_that_power_factor_microvolt_per_K": {"300 K": -137, "600 K": -134, "900 K": -70}, "with_a_coefficient_of_at_least_100_microvolt_per_K": {"highest_power_factor_over_relaxation_time_1e10_W_per_m_K2_s": {"900 K": 4.8}, "doping_at_that_power_factor_per_cm3": {"900 K": 1e+19}, "seebeck_coefficient_at_that_power_factor_microvolt_per_K": {"900 K": -128}}, "gap_of_these_bands_eV": 0.75}, "structure": {"cell": {"a": 4.195, "b": 8.392, "c": 11.87}, "sites": [["In", "2a", 0, 0, 0], ["In", "2a", 0, 0, 0.4955], ["In", "4e", 0.5, 0.2456, 0.2438], ["As", "2b", 0.5, 0, 0.8704], ["P", "2b", 0.5, 0, 0.371], ["P", "4d", 0, 0.2493, 0.6208]], "relaxed_in": "r²SCAN+rVV10", "starting_structure": "a calculated one from the Materials Project"}, "ground_state": {"method": "r²SCAN+rVV10", "program": "dft", "energy_above_hull_meV_per_atom": 4, "magnetic_order": "none"}, "notes_on_the_results": {"notes": ["The bands have a gap of 0.75 eV, against a gap of 0.80 eV without spin–orbit coupling.", "Within 0.3 eV of their bottom, the conduction bands have minima at Γ (one valley).", "The undoped values hang on the gap, and the coefficient above all on the assumption that electrons and holes have the same relaxation time. At 600 K they hold only for a perfect crystal, since a real one's defects can outnumber so few carriers. At 300 K the gap is too wide for the sums to give them.", "A null Seebeck coefficient at one doping is where the Fermi level would lie over 0.5 eV beyond the gap, which wasn't calculated.", "The highest power factor is sought among the dopings of 10¹⁷ to 10²¹ per cm³ that give the coefficient the carriers' own sign, and leave the Fermi level within 0.5 eV of the gap. At 900 K it is still rising at one of those limits. At 900 K its coefficient is under 100 μV/K in size, so the carriers' own conduction of heat would leave a poor thermoelectric.", "The remaining notes are on the crystal's structure and ground state.", "At its size, the gap in r²SCAN+rVV10 is typically 20 to 40% too narrow, by our tests, and can be under half the real one."]}, "run_times": {"this_property": ["r²SCAN single point, 2 runs (8 atoms): 9 s (54 k-points) and 14 s (225 k-points) on 4 vCPUs (AMD EPYC).", "r²SCAN single point with band energies (8 atoms, 120 k-points, bands at 124 k-points): 11 s on 16 vCPUs (AMD EPYC).", "r²SCAN single point with band energies (8 atoms, 120 k-points, bands at 4 k-points): 10 s on 4 vCPUs (AMD EPYC).", "r²SCAN+SOC single point with band energies, 4 runs (8 atoms, 96 k-points): from 16 s (bands at 21 k-points) to 38 s (bands at 123 k-points) on 16 vCPUs (AMD EPYC), summing to 99 s.", "BoltzTraP2, band interpolation and Boltzmann transport (8 atoms, 20 bands, 271 irreducible k-points): 26 s on 4 vCPUs (AMD EPYC).", "BoltzTraP2, band interpolation and search for valleys (8 atoms, 20 bands, 271 irreducible k-points): 24 s on 4 vCPUs (AMD EPYC).", "Together these used 35 vCPU-minutes."]}}